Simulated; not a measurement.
{"formula": "GdNi2As2", "space_group": "I4/mmm", "property": "magnetic moments under pressure", "method": {"name": "r²SCAN, from cells of slightly less and more volume with the shape and atoms relaxed, at 0 K", "program": "dft", "known_error": "In our tests of r²SCAN on three strongly magnetic metals, the net moment's fall with pressure was within 12% of the measured one in two of them, but three times too small in YFe₂, and in 29 crystals whose d ln m/d ln V was 1 or more, another meta-GGA found no magnetic order in half, and typically differed by a factor of two in the rest."}, "notes": ["The remaining notes are on the crystal's structure and ground state.", "A real form can lie above another if it is made at high pressure or temperature. DFT can also misrank two forms, as r²SCAN puts rutile above anatase, and hcp Co above bcc.", "r²SCAN can choose the wrong magnetic order in a metal."], "caution": "The crystal's structure or ground state is in some doubt; see the notes after the results.", "values": {"log_moment_slope_with_log_volume": 0.05, "hydrostatic_bulk_modulus_GPa": 123}, "structure": {"cell": {"a": 4.035, "c": 9.872}, "sites": [["Gd", "2a", 0, 0, 0], ["Ni", "4d", 0, 0.5, 0.25], ["As", "4e", 0, 0, 0.3694]], "relaxed_in": "r²SCAN", "starting_structure": "a calculated one from the Materials Project"}, "ground_state": {"method": "r²SCAN", "program": "dft", "energy_above_hull_meV_per_atom": 44, "magnetic_order": "antiferromagnetic"}, "notes_on_the_results": {"notes": ["With 2% less and more volume (steps of 0.02 in ln V), and the shape and atoms relaxed, in the same magnetic order, the pressure changes by +2.59 and −2.34 GPa, which is a bulk modulus of 123 GPa. Each 1% of volume changes a by 0.32% and c by 0.36%.", "The integral of the spin density's size, which is 1.46 μB per atom, changes by −0.10% when squeezed and by +0.11% when stretched, so d ln m/d ln V is 0.05.", "The remaining notes are on the crystal's structure and ground state.", "Another structure of this formula, one built by analogy with a form of SmNi₂As₂, in space group P4/nmm, lies 24 meV per atom below the crystal."]}, "run_times": {"this_property": ["r²SCAN relaxation in a fixed cell, 9 runs (10 atoms, 576 k-points, spin-polarised): from 26 s (2 steps) to 46 s (4 steps) on 16 vCPUs (AMD EPYC), summing to 5.3 min."]}}